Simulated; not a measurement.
{"formula": "SrF2", "space_group": "Fm-3m", "property": "relaxed structure and ground state", "method": {"name": "r²SCANh", "program": "dft", "in_general": "The crystal is relaxed with density functional theory in a plane-wave PAW code, using r²SCANh, a hybrid of r²SCAN with a tenth of exact exchange, with spin. DFT starts from a learned potential's guess (PET-MAD or PET-OMat) where that lies near the starting structure, and from the starting structure too where the guess goes far. A few collinear magnetic orders are tried wherever a moment survives, and the relaxation keeps the starting symmetry unless such an order lowers it. All this is at 0 K, for perfectly ordered crystals, without zero-point energy, spin–orbit coupling, a Hubbard U or long-range dispersion forces. Here r²SCAN relaxes each crystal first and searches its magnetic orders. r²SCANh then relaxes it again on a coarser k-mesh, and its energy is corrected to the usual mesh by the change that r²SCAN shows between the two. That leaves an error of about 2 meV per atom in an insulator, and up to 20 in a metal. Where both functionals give a crystal no moments and a gap of over 0.15 eV, and r²SCAN shows that the coarser mesh displaces its structure, that is corrected in the same way."}, "values": {"volume_Å3_per_atom": 16.1, "density_g_per_cm3": 4.32, "formation_energy_eV_per_atom": -4.273, "band_gap_eV": 8.64, "least_direct_gap_eV": 8.74, "magnetic_order": "none"}, "structure": {"cell": {"a": 5.781}, "sites": [["Sr", "4a", 0, 0, 0], ["F", "8c", 0.25, 0.25, 0.25]], "relaxed_in": "r²SCANh", "starting_structure": "a measured one from the Crystallography Open Database", "before_relaxation": {"space_group": "Fm-3m", "cell": {"a": 5.8}, "sites": [["Sr", "4a", 0, 0, 0], ["F", "8c", 0.25, 0.25, 0.25]]}}, "measured": ["Measured at an unlisted temperature: a = 5.800 Å (Wyckoff, Crystal Structures, volume 1, 1963; COD 9009043). The relaxed volume is 1.0% smaller."], "notes_on_the_results": {"notes": ["Relaxed SrF₂: space group Fm-3m, 3 atoms in the primitive cell, 16.10 Å³ per atom, 4.32 g/cm³", "Neighbours: Sr has 8 F at 2.50 Å [SrF₈ cube]. F has 4 Sr at 2.50 Å.", "Formation energy: −4.273 eV per atom, from fcc Sr (space group Fm-3m, ferromagnetic in the lowest state that our search found in r²SCANh, unlike the real metal; the moments lower it by about 15 meV per atom) and F₂ molecules.", "Magnetism: no moments.", "r²SCAN had relaxed the crystal to 16.18 Å³ per atom.", "Band gap (r²SCANh): 8.64 eV, indirect, from X to Γ. The least direct gap is 8.74 eV, at Γ. On this structure r²SCAN's gap is 7.63 eV, and its least direct gap is 7.73 eV."]}, "run_times": {"this_calculation": ["r²SCAN single point, 4 runs (3 atoms): from 1 s (9×9×9 k-mesh) to 3 s (6×6×6 k-mesh, spin-polarised) on 4 vCPUs (Intel Xeon), summing to 6 s.", "r²SCAN relaxation (3 atoms, 6×6×6 k-mesh, 4 steps): 3 s on 4 vCPUs (Intel Xeon).", "r²SCANh relaxation (3 atoms, 4×4×4 k-mesh, 4 steps): 5 s on 16 vCPUs (Intel Xeon).", "r²SCAN single point with band energies, 2 runs (3 atoms, 6×6×6 k-mesh): 1 s (bands at 6 k-points) and 2 s (bands at 46 k-points) on 4 vCPUs (Intel Xeon).", "r²SCANh single point with band energies (3 atoms, 5×5×5 k-mesh, bands at 2 k-points): 5 s on 16 vCPUs (Intel Xeon).", "Together these used 3.5 vCPU-minutes."]}}